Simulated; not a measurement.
{"formula": "InGa3O6", "space_group": "Cm", "property": "point defect", "of": {"defect": "Mg on Ga's site", "site": ["Ga", "2a", 0.4943, 0, 0.5226]}, "method": {"name": "HSE06 supercell at one k-point, with the atoms held where r²SCAN left them after a search in PBEsol, and corrected for its size", "program": "VASP 6.6.1, with our DFT code for the band gap and the permittivities, and pydefect 0.10.1 for the correction", "known_error": "Only two deep acceptors' levels were checked, which were 0.06 and 0.13 eV deeper than measured; it binds localised holes less deeply than our study in r²SCAN, by up to 2 eV in the widest gaps."}, "notes": ["Only the nearest neighbours are listed, so longer bonds may be left out.", "The remaining notes are on the crystal's structure and ground state.", "The gap of an oxide of Zn, Cd, In or tetravalent Sn in r²SCAN is often half the real one."], "caution": "Some of these results are doubtful; see the notes after them.", "values": {"host_band_gap_eV": 3.35, "stable_charges": null, "transition_levels": [{"charges": "+2/0", "above_valence_band_eV": null, "below_conduction_band_eV": null}, {"charges": "0/-1", "above_valence_band_eV": 1.29, "below_conduction_band_eV": 2.06}]}, "structure": {"cell": {"a": 11.506, "b": 3.174, "c": 6.763, "beta": 109.02}, "sites": [["In", "2a", 0, 0, 0], ["Ga", "2a", 0.2506, 0, 0.656], ["Ga", "2a", 0.4943, 0, 0.5226], ["Ga", "2a", 0.7876, 0, 0.2452], ["O", "2a", 0.3602, 0, 0.9164], ["O", "2a", 0.3065, 0, 0.4133], ["O", "2a", 0.6669, 0, 0.5822], ["O", "2a", 0.6329, 0, 0.074], ["O", "2a", 0.9572, 0, 0.291], ["O", "2a", 0.9924, 0, 0.6826]], "relaxed_in": "r²SCAN", "starting_structure": "a calculated one from the Alexandria database"}, "ground_state": {"method": "r²SCAN", "program": "our DFT code", "energy_above_hull_meV_per_atom": 96, "magnetic_order": "none"}, "notes_on_the_results": {"notes": ["The perfect crystal gains by a distortion that a defect or a carrier set off in another calculation, so it is probably unstable at 0 K, and these numbers are for the undistorted form.", "Charges from +3 to −1 were calculated, in a supercell of 90 atoms whose images lie 9.5 Å apart. There, at one mean-value k-point, away from Γ, VASP relaxed 18 defect structures with PBEsol, and then, with r²SCAN, the best at each charge that the defect held. A relaxation stops, often at its first step in the second functional, once it is predicted to gain under 4 meV more in the first or 8 meV in the second, and that gain is counted. One that runs out of steps may have up to 50 meV left. The size correction (after Kumagai and Oba) uses a static permittivity of 10.1 to 19.0 by axis. Of three sites it is on the one that is lowest at a charge of −1, by 0.10 and 0.20 eV in PBEsol. Its other charges were started only there, and on another site its levels may differ.", "VASP then ran HSE06 on four of the defect's structures and on the perfect cell, with the atoms held. Those are the states that were stable in r²SCAN or might become so, and the hybrid hasn't tested any other charge. The valence-band top is the perfect cell's highest level, moved by r²SCAN's step from its k-point to the true top, and the gap of 3.3 eV is HSE06's by our DFT code.", "The study in r²SCAN has these doubts. The closed shell at a charge of +1 came out unstable beside a stable open one, from whose structure it wasn't started. So a lower form or spin of it may have been missed, and its energy and levels aren't settled. By this method a hole also traps itself in the perfect crystal, by 0.82 eV, so no more than the rest of its depth binds it to the defect. The hybrid ran only on its structures, so a level beside a charge of +1 isn't settled here either.", "As the Fermi level rises through the gap, the defect's charge seems to go from +2 to 0, then −1. (+2/0) isn't settled, and came out 0.28 eV above the valence-band top and 3.07 eV below the conduction-band bottom. It takes more than one electron at once (negative U), and there the charge +1 lies 0.45 eV higher. (0/−1) lies 1.29 eV above the valence-band top and 2.06 eV below the conduction-band bottom.", "Counting from the valence-band top, the study from r²SCAN's energies, in the same gap, has (+2/0) unsettled at 0.05 eV; (0/−1) at 1.54 eV. That study's energy at a charge of 0 isn't plain r²SCAN's, whose self-interaction tends to spread a carrier. The trapped hole's energy is taken from its orbital, as calculated in the same structure without that carrier. Not all of that study's levels are settled.", "At a charge of −1, it has 6 O at 1.94 to 2.20 Å, where Ga had 6 O at 1.89 to 2.17 Å. At a charge of 0, with one unpaired electron and 82% of the atoms' spin on one O, it has 6 O at 1.93 to 2.24 Å, where Ga had 6 O at 1.89 to 2.17 Å. At a charge of +2, with one unpaired electron and 91% of the atoms' spin on two O, it has 6 O at 1.98 to 2.38 Å, where Ga had 6 O at 1.89 to 2.17 Å, and lies 0.3 Å off the site, and 2 Ga atoms have moved 0.8 to 1.0 Å off their sites, and two O have formed a bond of 1.35 Å.", "At a charge of +2, HSE06 leaves a force of 1.2 eV/Å, net of any in the perfect cell, on an atom, so that state might gain up to some tenths of an eV by relaxing. With self-interaction taken out, the study in r²SCAN traps a hole 1.54 eV from the valence-band top, at a charge of 0. Methods can differ by half an eV or more on such a carrier, even on one structure.", "That near the valence-band top, and at so high a charge, (+2/0) may not lie in the gap at all, given the error of the correction for the cell's size.", "HSE06 often makes so wide a gap too narrow, by a few tenths of an eV or, in the widest, by over 2 eV, so levels may lie further from one edge or both than is given, and one just inside the true gap may be missed.", "The remaining notes are on the crystal's structure and ground state.", "The crystal's relaxation moved far from the starting structure."]}, "run_times": {"this_property": ["Our DFT code, r²SCAN single point (10 atoms, 96 k-points): 8 s on 4 vCPUs (AMD EPYC).", "Our DFT code, HSE06 single point with band energies (10 atoms, 96 k-points, bands at 3 k-points): 15 min on 16 vCPUs (AMD EPYC).", "Our DFT code, r²SCAN single point with band energies (10 atoms, 225 k-points, bands at 4 k-points): 11 s on 4 vCPUs (AMD EPYC).", "Our DFT code, r²SCAN DFPT Γ-point phonons, permittivity and Born charges with their ground state (10 atoms, 135 k-points, further k-points of its own for the field's response): 41 s on 16 vCPUs (AMD EPYC).", "pydefect, finite-size charge corrections, 31 runs: 2 to 7 s each on 4 vCPUs, summing to 90 s.", "Its runs, timed or not, include those on the perfect crystal, and the semilocal search for the defect's structures."]}}